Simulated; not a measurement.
{"formula": "Ca5Al2", "space_group": "Ibam", "property": "electric field gradients and quadrupole couplings", "method": {"name": "r²SCAN", "program": "dft", "known_error": "In our tests on 74 crystals, 83 quadrupole couplings of various elements lay typically 10% from the measured ones, and within 25% four times in five, though small ones can be far off."}, "notes": ["The gradients are for atoms at rest. Vzz is the tensor's principal value of largest size. A coupling is the size of eQVzz/h, for the isotope's tabulated quadrupole moment Q (Stone, IAEA, INDC(NDS)-0833, 2021). A site's number counts its element's sites in the structure's order."], "caution": "Some of these results are doubtful; see the notes after them.", "values": {"sites": {"Ca1": {"Vzz_1e21_V_per_m2": -0.54, "asymmetry": 0.71, "isotope": "43Ca", "quadrupole_coupling_size_MHz": 0.535, "highest_NQR_line_MHz": 0.109}, "Ca2": {"Vzz_1e21_V_per_m2": 0.88, "asymmetry": 0.84, "isotope": "43Ca", "quadrupole_coupling_size_MHz": 0.872, "highest_NQR_line_MHz": 0.173}, "Ca3": {"Vzz_1e21_V_per_m2": 1.58, "asymmetry": 0.08, "isotope": "43Ca", "quadrupole_coupling_size_MHz": 1.56, "highest_NQR_line_MHz": 0.335}, "Al": {"Vzz_1e21_V_per_m2": 0.22, "asymmetry": 0.48, "Vzz_axis": "along c", "isotope": "27Al", "quadrupole_coupling_size_MHz": 0.775, "highest_NQR_line_MHz": 0.223}}}, "structure": {"cell": {"a": 7.873, "b": 15.948, "c": 7.136}, "sites": [["Ca", "4a", 0, 0, 0.25], ["Ca", "8g", 0, 0.2328, 0.25], ["Ca", "8j", 0.149, 0.4176, 0], ["Al", "8j", 0.2462, 0.6227, 0]], "relaxed_in": "r²SCAN", "starting_structure": "a calculated one from the Alexandria database"}, "ground_state": {"method": "r²SCAN", "program": "dft", "energy_above_hull_meV_per_atom": 24, "magnetic_order": "none"}, "notes_on_the_results": {"notes": ["At Al, a coarser mesh of k-points changes the gradient by 5%.", "By Löwdin's projections, Al's p orbital along the axis of Vzz holds 1.03 electrons, and the two across it 1.03 each on average. These counts move charge from anions to cations, so they compare only between sites with like neighbours, and to about 0.03 electron. In our tests an imbalance of under 0.2 electron followed the gradient poorly.", "At Ca1, Ca2 and Ca3, a coarser mesh of k-points may change the gradient by up to a quarter, or by 0.04 × 10²¹ V/m² where it is small.", "Where the asymmetry is near 1, Vzz's sign and axis say little."]}, "run_times": {"this_property": ["r²SCAN single point with electric field gradients, 2 runs (14 atoms): 9 s (240 k-points) and 10 s (432 k-points) on 16 vCPUs (AMD EPYC).", "r²SCAN single point (14 atoms, 240 k-points): 12 s on 16 vCPUs (AMD EPYC).", "Together these used 8.3 vCPU-minutes."]}}